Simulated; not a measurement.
{"formula": "SrRuIr2Ga4", "space_group": "R-3m", "property": "orbital make-up of the electronic states", "method": {"name": "r²SCAN, with Löwdin's projections of the states", "program": "our DFT code", "known_error": "In our tests on 61 crystals, our DFT code and VASP agreed within 0.05 eV on a centre and 1 point on a share nine times in ten, but another choice of orbitals often changes a share by 10 to 60% of itself, and typically moves a centre by 0.1 eV, or by 0.3 for an early metal's d and 0.7 for a metal's p."}, "notes": ["Our DFT code projects the states on free atoms' orbitals, made orthogonal by Löwdin's method, and our own script averages over energy, so counts and shares are approximate.", "A shell's centre is the mean energy of the middle 80% of its filled states, over all its element's atoms, and its marks are the means around their 10% and 90% points. Its count includes its share of the bonds, so a formally empty shell has one too.", "Energies are from the Fermi level, and states are counted down to −12 eV, or −17 for Ga 4s and Ga 4p. A shell may have gaps between its marks, so its centre is a mean and needn't be a level. Weight in a distant band can pull a mark far out, and the centre too.", "Densities of states are of both spins, and are converged to about 5%, except beside narrow peaks and in dips. Those at the Fermi level are averaged over about 0.1 eV, so beside a steep edge they take in its tail.", "The rest of the states lies in shells that aren't named, such as most elements' outer s, or in no orbital, as between the atoms. Most metals' empty p shells aren't projected on, so their neighbours' counts and shares take in part of that weight.", "The empty d shell of Sr is projected on for the shares, and not for the counts.", "The d shell of Sr is wide enough to take in part of the neighbours' states, so its weight at the Fermi level can be too high.", "These states are calculated without spin–orbit coupling, which would split Ir 5d."], "structure": {"cell": {"a": 4.212, "c": 27.597}, "sites": [["Sr", "3a", 0, 0, 0], ["Ru", "3b", 0, 0, 0.5], ["Ir", "6c", 0, 0, 0.2333], ["Ga", "6c", 0, 0, 0.1345], ["Ga", "6c", 0, 0, 0.4088]], "relaxed_in": "r²SCAN", "starting_structure": "a calculated one from the Alexandria database"}, "values": {"filled_shells": {"Ru 4d": {"electrons_per_atom": 7.5, "centre_eV": -2.24, "lower_mark_eV": -5.6, "upper_mark_eV": -0.6}, "Ir 5d": {"electrons_per_atom": 8.1, "centre_eV": -2.61, "lower_mark_eV": -5.0, "upper_mark_eV": -0.9}, "Ga 4s": {"electrons_per_atom": 1.1, "centre_eV": -6.92, "lower_mark_eV": -9.6, "upper_mark_eV": -2.6}, "Ga 4p": {"electrons_per_atom": 2.2, "centre_eV": -3.51, "lower_mark_eV": -7.9, "upper_mark_eV": -0.8}}, "states_at_the_fermi_level_per_eV_per_atom": 0.38, "mean_states_per_eV_per_atom_in_ranges_from_the_fermi_level": {"−1.5 to 0 eV": 0.83, "−0.3 to 0 eV": 0.5, "0 to 0.3 eV": 0.21, "0 to 1.5 eV": 0.35}, "shares_at_the_fermi_level_percent": {"Ir 5d": 34, "Ru 4d": 26, "Ga 4p": 22, "Sr 4d": 7, "Ga 4s": 6, "the rest": 5}, "states_at_the_fermi_level_per_eV_per_atom_of_its_element": {"Sr 4d": 0.2, "Ru 4d": 0.79, "Ir 5d": 0.51, "Ga 4s": 0.046, "Ga 4p": 0.17}}, "ground_state": {"method": "r²SCAN", "program": "our DFT code", "energy_above_hull_meV_per_atom": 68, "magnetic_order": "none"}, "notes_on_the_results": {"notes": ["Within 1.5 eV of the Fermi level the density of states, per eV and atom and averaged over about 0.1 eV, is highest (1.50) at −1.25 eV. It stays above half of that from −1.73 to −0.83 eV, which reaches beyond those 1.5 eV. Within 1.5 eV of the Fermi level it is lowest (0.17) at +0.20 eV."]}, "run_times": {"this_property": ["Our DFT code, r²SCAN single point with density of states, 2 runs (8 atoms, 10×10×10 k-mesh, 18×18×18 k-mesh for the density of states): 37 to 39 s each on 16 vCPUs (AMD EPYC).", "Of these, the runs added for the analysis of the shells (methods run: r²SCAN) used 9.9 vCPU-minutes.", "Of these, the runs added for the analysis of the Fermi level (methods run: r²SCAN) used 10 vCPU-minutes.", "A calculation may also rest on runs that weren't added for it."]}}